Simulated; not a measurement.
{"formula": "Zn2Sn2Sb3P", "space_group": "C2", "property": "electronic permittivity and Born charges", "method": {"name": "HSE06 perturbation theory, with the ions held, on the structure from r²SCAN+rVV10", "program": "dft", "known_error": "In our tests of HSE06 on 19 crystals without moments, the electronic permittivity was typically 2% from the measured one, and at worst 35% too low."}, "notes": ["The structure's stability wasn't tested in HSE06.", "The remaining notes are on the crystal's structure and ground state.", "The ground state's two gaps alone don't show whether spin–orbit coupling has inverted the bands.", "With spin–orbit coupling a gap in r²SCAN+rVV10 is usually too narrow, unless the bands are inverted, so it needn't be nearer the real one than the gap without."], "caution": "Some of these results are doubtful; see the notes after them.", "values": {"electronic_permittivity": null, "refractive_index": null, "principal_refractive_indices": null, "birefringence": null, "reflectance_below_the_gap": null, "electronic_polarisability_Å3_per_formula_unit": null, "electronic_permittivity_tensor": null, "born_charges_e": null}, "structure": {"cell": {"a": 13.663, "b": 6.126, "c": 6.108, "beta": 116.38}, "sites": [["Zn", "4c", 0.1148, 0, 0.8399], ["Sn", "4c", 0.1212, 0.4611, 0.3856], ["Sb", "2a", 0, 0.7525, 0], ["Sb", "4c", 0.2494, 0.7282, 0.7824], ["P", "2b", 0, 0.2131, 0.5]], "relaxed_in": "r²SCAN+rVV10", "starting_structure": "a calculated one from the Open Quantum Materials Database"}, "ground_state": {"method": "r²SCAN+rVV10", "program": "dft", "energy_above_hull_meV_per_atom": 21, "magnetic_order": "none"}, "notes_on_the_results": {"notes": ["The numbers that follow are only as calculated, and are too unsure to count as results. The response to a field didn't converge with the k-points of our usual mesh, and no finer one was run.", "Electronic permittivity ε∞, with the ions held: 11.87 along b, and from 11.43 to 12.59 in the plane of a and c, with a mean of 11.97. Well below the gap and above the vibrations, the mean gives a refractive index of 3.459, and the birefringence is 0.168.", "Born charges in e, as means over directions: Zn +1.76, Sn +1.92 (principal values +1.73, +1.92 and +2.10), Sb1 −1.52 (principal values −2.23, −1.55 and −0.78), Sb2 −1.54 (principal values −2.21, −1.35 and −1.07), P −2.74.", "Where the gap without exact exchange is narrow or closed, as it is here, HSE06's electronic permittivity can be far off.", "Spin–orbit coupling may invert the bands, and these values, which leave it out, could then be far off.", "The remaining notes are on the crystal's structure and ground state.", "In r²SCAN+rVV10, a gap as narrow as this crystal's is often half the real one, or less."]}, "run_times": {"this_property": ["HSE06 single point (8 atoms, 32 k-points): 21 s on 16 vCPUs (AMD EPYC).", "HSE06 DFPT permittivity and Born charges with their ground state (8 atoms, 32 k-points): 15 min on 16 vCPUs (AMD EPYC).", "Together these used 4.0 vCPU-hours."]}}